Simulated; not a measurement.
{"formula": "Na3Th(PO4)(P2O7)", "space_group": "P-1", "property": "refractive index and optical absorption", "method": {"name": "r²SCAN by independent particles, moved to HSE06's gap, without excitons, local fields, phonons or spin–orbit coupling", "program": "dft", "known_error": "In our tests on 54 crystals with direct gaps over 1.2 eV, it missed the refractive index measured below the gap by 3% on average, while Abbe numbers were about a quarter too high, and absorption near the edge was often only half the measured."}, "notes": ["The onsets share the error of HSE06's gap. In our tests on 19 crystals other than halides to which it gave over 6 eV, HSE06 missed the measured gap, mostly an edge of absorption, by 0.65 eV on average, and was usually too narrow.", "Coordinates of k are in the reciprocal axes of the conventional cell.", "The remaining notes are on the crystal's structure and ground state.", "The gap in r²SCAN is typically 20 to 30% too narrow, by our tests."], "values": {"refractive_index_at_long_wavelengths": 1.63, "electronic_permittivity": 2.66, "refractive_index_at_589_nm": 1.64, "refractive_index_at_589_nm_by_polarisation": {"at 21° from b": 1.64, "at 40° from c": 1.64, "at 5° from a": 1.65}, "birefringence_at_long_wavelengths": 0.014, "birefringence_at_589_nm": 0.014, "abbe_number": 70, "onset_of_direct_absorption_at_1_per_μm_eV": 7.19, "onset_above_band_gap_eV": 0.14, "onset_of_direct_absorption_at_10_per_μm_eV": 7.45, "direct_absorption_at_589_nm_per_μm": 0, "efficiency_of_an_ideal_solar_cell_0.5_μm_thick_by_direct_absorption_percent": 0.0}, "structure": {"cell": {"a": 6.491, "b": 8.691, "c": 8.882, "alpha": 109.42, "beta": 93.3, "gamma": 103.71}, "sites": [["Na", "2i", 0.0972, 0.3209, 0.4363], ["Na", "2i", 0.1346, 0.5041, 0.8645], ["Na", "2i", 0.1931, 0.9085, 0.957], ["Th", "2i", 0.4255, 0.1655, 0.7114], ["P", "2i", 0.0943, 0.8837, 0.2953], ["P", "2i", 0.3546, 0.3623, 0.1294], ["P", "2i", 0.4022, 0.7213, 0.638], ["O", "2i", 0.0029, -0.0039, 0.7587], ["O", "2i", 0.093, 0.2382, 0.6659], ["O", "2i", 0.1228, 0.3583, 0.1066], ["O", "2i", 0.2008, 0.5986, 0.6473], ["O", "2i", 0.2081, 0.7801, 0.1656], ["O", "2i", 0.2723, 0.973, 0.4442], ["O", "2i", 0.3895, 0.3196, 0.2922], ["O", "2i", 0.4133, 0.2207, 0.9968], ["O", "2i", 0.413, 0.903, 0.7455], ["O", "2i", 0.4403, 0.7022, 0.4669], ["O", "2i", 0.4873, 0.4662, 0.8386]], "relaxed_in": "r²SCAN", "starting_structure": "a calculated one from the Materials Project"}, "ground_state": {"method": "r²SCAN", "program": "dft", "energy_above_hull_meV_per_atom": 0, "magnetic_order": "none"}, "notes_on_the_results": {"notes": ["Every transition is moved up by 1.41 eV, which makes the least direct gap 7.18 eV, as in HSE06. The band gap in HSE06 is 7.05 eV, and without phonons nothing is absorbed between the two.", "The transition across r²SCAN's least direct gap, at a point near k = (0.4, 0.01, 0.33), is weak: its Kane energy 2|p|²/m is 0.06 eV, as a mean over polarisations. That is summed over the 2 transitions within about 0.03 eV of the lowest. The first transition at that point whose mean Kane energy is 1 eV or more lies 2.74 eV higher.", "Some polarisation reaches 1 per μm at 7.18 eV, and at 7.30 eV all of them do, a spread of 0.12 eV. The first polarisation lies at 48° from c and the last at 35° from a, 90° apart.", "Up to 14 eV, the mean ε₂, smoothed, has peaks of 1.2 at 7.7 eV and 3.1 at 11.9 eV."]}, "run_times": {"this_property": ["HSE06 single point with band energies (36 atoms, 12 k-points, bands at 8 k-points): 51 s on 16 vCPUs (AMD EPYC).", "r²SCAN single point with independent-particle optics, 2 runs (36 atoms, 45 k-points): 24 s (1 k-point for the optics, 94 empty bands) and 8.7 min (132 empty bands) on 16 vCPUs (AMD EPYC).", "Together these used 2.6 vCPU-hours."]}}